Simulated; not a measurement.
{"formula": "Hf2AuC", "space_group": "Cmcm", "property": "plasma frequency and Fermi velocity", "method": {"name": "r²SCAN", "program": "The DFT code and BoltzTraP2 26.3.1", "known_error": "In our tests on 28 metals, its plasma frequencies missed the measured ones by 13% in the median and were mostly too high, most of all in the magnets Fe and FeSn, at 1.7 and 2.6 times the measured."}, "notes": ["BoltzTraP2 interpolated the bands from 704 irreducible k-points. The sums over the Fermi surface are at 300 K, without spin–orbit coupling. The plasma frequency is Drude's, unscreened. All electrons are taken to have one mean free path λ, which isn't calculated. Correlations that make electrons heavier are left out."], "values": {"plasma_frequency_eV": 3.51, "rms_fermi_velocity_1e5_m_per_s": 3.82, "resistivity_times_mean_free_path_1e-16_ohm_m2": 17.2, "lowest_plasma_frequency_eV": 2.85, "highest_plasma_frequency_eV": 4.19, "resistivity_times_mean_free_path_along_best_axis_1e-16_ohm_m2": 13.3, "resistivity_times_mean_free_path_along_worst_axis_1e-16_ohm_m2": 28.1}, "structure": {"cell": {"a": 3.23, "b": 17.178, "c": 4.624}, "sites": [["Hf", "4c", 0, 0.1046, 0.25], ["Hf", "4c", 0, 0.2895, 0.25], ["Au", "4c", 0, 0.4549, 0.25], ["C", "4c", 0, 0.6971, 0.25]], "relaxed_in": "r²SCAN", "starting_structure": "a calculated one from the Open Quantum Materials Database"}, "ground_state": {"method": "r²SCAN", "program": "dft", "energy_above_hull_meV_per_atom": 5, "magnetic_order": "none"}, "notes_on_the_results": {"notes": ["The plasma frequency is 4.19 eV along a, 3.37 along c and 2.85 along b, with a root mean square of 3.51. On their own k-mesh, these sums have 0.52 states per eV and atom at the Fermi level.", "The resistivity times λ is 13.3 × 10⁻¹⁶ Ω m² along a, 15.8 along c and 28.1 along b, with a harmonic mean of 17.2."]}, "run_times": {"this_property": ["r²SCAN single point with band energies (8 atoms, 384 k-points, bands at 108 k-points): 18 s on 4 vCPUs (AMD EPYC).", "r²SCAN single point with band energies, 4 runs (8 atoms, 384 k-points): from 14 s (bands at 292 k-points) to 19 s (bands at 320 k-points) on 16 vCPUs (AMD EPYC), summing to 68 s.", "BoltzTraP2, band interpolation and Boltzmann transport, 3 runs (8 atoms, 6 bands): from 4 s (108 irreducible k-points) to 6 s (704 irreducible k-points) on 4 vCPUs (AMD EPYC), summing to 14 s.", "Together these used 20 vCPU-minutes."]}}